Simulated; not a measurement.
{"material": "amorphous Hf₇₉Al₂₁ oxide", "family": "amorphous high-κ oxides", "design": {"base": "Hf", "second": "Al", "second_percent": 21, "third": null, "third_percent": 0, "fourth": null, "fourth_percent": 0, "nitrogen": 0}, "nominal_atomic_percent": {"Al": 7.25, "Hf": 27.29, "O": 65.46}, "method": "One cell of this glass, which learned potentials quenched from the melt and DFT then relaxed. One cell's values scatter about the glass's. Springs kept the hot anions from pairing. So fast a quench leaves more disorder than a real glass has, and the composition may really crystallise or unmix. VASP then calculated the cells in r²SCAN+rVV10 at one k-point, without spin. A cell counts as relaxed if no force is over 0.15 eV/Å. A learned potential proposes how the ions follow a strain or a field, and directions in which it slides are pinned. That can leave one cell's modulus a fifth too high. The moduli are Voigt's averages, an upper bound. Neighbours are counted within 1.32 times the cation's usual distance to its three nearest anions, and their means are over the cations. The mean bond length averages each kind of bond's median. The formation energy is from the elements' crystals and molecules, whose runs had their own cutoff and k-meshes, with no correction. The electrons' responses are plain r²SCAN's. The spectrum is of independent electrons on a finer mesh, with the empty bands raised by HSE06's shift. Tauc's line is fitted where α is 30,000 to 200,000 per cm, and no gap is given where it ends well below the cells' lowest transitions. The index is at 633 nm, from ε∞ in a finite field, with that spectrum's dispersion.", "check_against_measurements": {"summary": "Against measurements on dense films and bulk glasses of oxides and oxynitrides, this method's mean error, and its root-mean-square error in a change, were: density 1% low and 5% (45 cases); Young's modulus 18% low and 21% (29 cases); index 1% high and 3% (34 cases); dielectric constant κ 3% low and 37% (76 cases); Tauc gap 13% low and 23% (31 cases, and 1 with no value). Over amorphous materials of all sorts, they were 1% high and 2% for 50 bond lengths, and 1% high and 13% for 53 coordination numbers. No formation energy or thermal conductivity was compared.", "properties": {"density": {"bar": "met", "least_change_taken_as_resolved": "12%"}, "Young's modulus": {"bar": "missed, with an error in a change of 21% (23% among films), against a bar of 11% and 64% for predicting no change", "least_change_taken_as_resolved": "26%"}, "refractive index": {"bar": "missed, with an error in a change of 4.1% among films, against a bar of 3.5% and 19% for predicting no change", "least_change_taken_as_resolved": "7%"}, "dielectric constant κ": {"bar": "missed, with an error in a change of 37% (45% among films), against a bar of 15% and 90% for predicting no change", "least_change_taken_as_resolved": "57%"}, "Tauc gap": {"bar": "missed, with an error in a change of 23%, against a bar of 9% and 39% for predicting no change", "least_change_taken_as_resolved": "26%"}, "mean bond length": {"bar": "missed, with an error in a change of 2.7% among films, against a bar of 2% and 22% for predicting no change", "least_change_taken_as_resolved": "4%"}, "mean coordination number": {"bar": "missed, with an error in a change of 13% (15% among films), against a bar of 10% and 69% for predicting no change", "least_change_taken_as_resolved": "17%"}}}, "atoms_in_the_cell": {"Al": 8, "Hf": 27, "O": 66}, "density_g_per_cm3": 7.994, "youngs_modulus_gpa": 153.207, "mean_coordination": 5.943, "mean_bond_length_angstrom": 2.058, "formation_energy_ev_per_atom": -3.6, "bulk_modulus_gpa": 140.529, "shear_modulus_gpa": 58.108, "failures": [], "structure_from_the_learned_potential": {"cubic_cell_side_angstrom": 10.845, "positions_angstrom": {"Al": [[5.089, 10.443, 2.788], [6.305, 5.78, 4.356], [9.479, 4.794, 3.59], [4.478, 1.887, 8.742], [6.231, 10.007, 5.608], [7.036, 5.426, 1.917], [7.929, 0.387, 1.16], [6.76, 10.438, 9.222]], "Hf": [[0.827, 7.596, 3.676], [8.852, 10.385, 7.189], [8.42, 8.297, 0.702], [1.729, 2.693, 7.782], [0.303, 5.089, 1.06], [8.76, 7.419, 5.795], [9.915, 7.022, 8.931], [8.948, 10.439, 3.968], [2.03, 10.627, 2.53], [3.388, 2.87, 2.59], [5.805, 2.501, 0.598], [1.327, 8.473, 0.034], [3.556, 8.487, 5.157], [1.787, 1.778, 10.711], [6.918, 2.456, 4.215], [4.048, 4.801, 9.99], [4.066, 10.441, 10.634], [3.476, 0.908, 5.474], [3.915, 3.981, 5.592], [1.793, 6.51, 7.371], [4.414, 7.592, 9.012], [7.356, 5.288, 9.404], [9.217, 4.301, 6.823], [10.266, 2.19, 2.137], [3.573, 5.97, 2.034], [0.382, 1.815, 5.138], [9.406, 2.104, 9.88]], "O": [[9.516, 4.114, 1.914], [0.005, 3.066, 6.75], [2.33, 2.493, 4.548], [5.297, 3.286, 9.458], [7.028, 7.145, 5.079], [5.549, 5.85, 8.845], [8.585, 0.65, 8.786], [3.829, 0.813, 3.358], [10.358, 3.227, 4.04], [6.871, 4.56, 0.399], [3.784, 2.357, 7.182], [9.42, 8.525, 7.496], [5.287, 9.232, 4.117], [7.68, 9.973, 10.651], [9.449, 5.598, 5.191], [2.051, 4.348, 1.8], [2.921, 6.11, 8.982], [5.054, 2.314, 5.114], [5.465, 9.212, 9.574], [0.147, 3.057, 0.307], [4.519, 10.225, 6.208], [7.691, 1.99, 0.22], [3.756, 7.689, 7.056], [8.594, 3.683, 8.779], [0.956, 8.954, 2.193], [0.464, 1.703, 9.078], [2.371, 9.981, 4.543], [3.065, 8.817, 9.916], [2.51, 3.424, 9.577], [3.003, 7.351, 3.475], [1.58, 1.765, 2.007], [1.609, 7.487, 5.581], [8.138, 6.755, 1.847], [3.814, 9.736, 1.72], [10.784, 5.983, 2.965], [4.311, 4.114, 1.034], [5.604, 0.859, 9.661], [10.168, 8.389, 10.674], [7.962, 3.179, 5.782], [7.972, 9.399, 5.488], [1.796, 10.58, 0.377], [8.427, 1.477, 2.896], [0.95, 7.772, 8.858], [10.802, 5.751, 7.539], [9.675, 0.597, 5.744], [2.38, 4.555, 6.826], [4.335, 6.57, 0.218], [1.696, 1.032, 6.539], [8.38, 9.736, 2.21], [5.673, 2.804, 2.597], [1.695, 6.74, 0.959], [6.082, 0.354, 1.523], [6.844, 10.261, 7.424], [5.446, 5.093, 5.684], [7.928, 7.131, 9.909], [3.802, 1.655, 0.726], [5.573, 6.072, 2.743], [9.998, 8.491, 4.405], [8.308, 6.038, 7.59], [3.087, 0.886, 9.238], [6.885, 0.451, 4.523], [0.035, 0.503, 3.491], [9.762, 0.837, 0.706], [3.651, 4.564, 3.706], [7.549, 4.64, 3.525], [10.164, 5.606, 10.284]]}}, "structure_relaxed_by_dft": {"cubic_cell_side_angstrom": 10.816, "positions_angstrom": {"Al": [[5.068, 10.401, 2.766], [6.283, 5.77, 4.355], [9.453, 4.782, 3.577], [4.478, 1.885, 8.705], [6.218, 9.964, 5.592], [7.022, 5.394, 1.914], [7.913, 0.383, 1.176], [6.763, 10.427, 9.195]], "Hf": [[0.832, 7.566, 3.659], [8.824, 10.352, 7.163], [8.382, 8.272, 0.703], [1.727, 2.67, 7.768], [0.293, 5.075, 1.044], [8.741, 7.392, 5.797], [9.888, 7.018, 8.914], [8.936, 10.398, 3.966], [2.013, 10.605, 2.525], [3.379, 2.862, 2.571], [5.793, 2.497, 0.591], [1.329, 8.464, 0.04], [3.54, 8.461, 5.154], [1.78, 1.78, 10.685], [6.895, 2.446, 4.2], [4.037, 4.794, 9.963], [4.061, 10.419, 10.597], [3.47, 0.898, 5.452], [3.885, 3.967, 5.574], [1.794, 6.502, 7.359], [4.418, 7.578, 9.001], [7.351, 5.274, 9.371], [9.201, 4.287, 6.806], [10.229, 2.185, 2.128], [3.568, 5.961, 2.023], [0.38, 1.812, 5.122], [9.372, 2.093, 9.849]], "O": [[9.472, 4.105, 1.904], [0.011, 3.066, 6.732], [2.325, 2.481, 4.532], [5.282, 3.281, 9.424], [6.994, 7.132, 5.095], [5.537, 5.831, 8.829], [8.523, 0.633, 8.769], [3.821, 0.806, 3.334], [10.321, 3.22, 4.023], [6.853, 4.545, 0.39], [3.782, 2.355, 7.151], [9.416, 8.506, 7.479], [5.271, 9.207, 4.099], [7.659, 9.951, 10.633], [9.421, 5.583, 5.171], [2.039, 4.31, 1.75], [2.911, 6.102, 8.973], [5.033, 2.312, 5.079], [5.462, 9.2, 9.552], [0.12, 3.046, 0.298], [4.505, 10.185, 6.193], [7.687, 1.992, 0.233], [3.748, 7.665, 7.045], [8.561, 3.652, 8.736], [0.954, 8.927, 2.185], [0.455, 1.685, 9.054], [2.361, 9.966, 4.531], [3.062, 8.797, 9.887], [2.505, 3.412, 9.551], [3.001, 7.339, 3.46], [1.572, 1.764, 1.997], [1.614, 7.472, 5.563], [8.125, 6.723, 1.851], [3.796, 9.704, 1.701], [10.763, 5.952, 2.955], [4.306, 4.114, 1.035], [5.596, 0.869, 9.638], [10.142, 8.347, 10.665], [7.942, 3.17, 5.768], [7.965, 9.365, 5.483], [1.793, 10.559, 0.374], [8.393, 1.461, 2.876], [0.956, 7.759, 8.845], [10.768, 5.756, 7.503], [9.656, 0.594, 5.729], [2.368, 4.544, 6.821], [4.34, 6.574, 0.218], [1.694, 1.029, 6.516], [8.352, 9.696, 2.216], [5.661, 2.801, 2.583], [1.69, 6.72, 0.964], [6.062, 0.354, 1.514], [6.812, 10.223, 7.399], [5.413, 5.086, 5.677], [7.894, 7.13, 9.874], [3.792, 1.657, 0.718], [5.562, 6.055, 2.739], [9.983, 8.466, 4.397], [8.29, 6.031, 7.572], [3.08, 0.894, 9.199], [6.886, 0.448, 4.536], [0.04, 0.507, 3.474], [9.738, 0.816, 0.702], [3.624, 4.557, 3.686], [7.523, 4.623, 3.528], [10.091, 5.555, 10.236]]}}, "run_times": ["melt and quench on the learned potential PET-MAD-S 1.6 (with VASP's single points, to correct its pressure), 5 runs (96 to 104 atoms): 5,261 to 7,841 s each on 4 vCPUs (AMD EPYC).", "r²SCAN+rVV10 relaxation in VASP, 6 runs (96 to 104 atoms): 256 to 1,187 s each on 16 vCPUs (AMD EPYC, Intel Xeon).", "r²SCAN response to a field in VASP, 4 runs (96 to 101 atoms): 725 to 1,864 s each on 16 vCPUs (AMD EPYC, Intel Xeon).", "r²SCAN+rVV10 force constants in VASP, 4 runs (96 to 101 atoms): 453 to 807 s each on 16 vCPUs (AMD EPYC, Intel Xeon).", "r²SCAN+rVV10 elastic constants in VASP, 5 runs (96 to 104 atoms): 769 to 1,351 s each on 16 vCPUs (AMD EPYC, Intel Xeon).", "HSE06 levels in VASP, 4 runs (96 to 101 atoms): 159 to 377 s each on 16 vCPUs (AMD EPYC, Intel Xeon).", "r²SCAN optical spectrum in VASP, 4 runs (96 to 101 atoms): 460 to 666 s each on 16 vCPUs (Intel Xeon).", "melt and quench on the learned potential PET-MAD-S 1.6 (96 atoms): 6,806 s on 4 vCPUs (AMD EPYC).", "r²SCAN+rVV10 elastic constants in VASP, with no result: 979 s on 16 vCPUs (AMD EPYC)."]}